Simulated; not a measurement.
{"material": "amorphous Sn₅₄Ga₃₇Si₉ oxide", "family": "amorphous oxide semiconductors", "design": {"base": "Sn", "second": "Si", "second_percent": 9, "third": "Ga", "third_percent": 37, "fourth": null, "fourth_percent": 0}, "nominal_atomic_percent": {"Ga": 13.14, "O": 64.48, "Si": 3.2, "Sn": 19.18}, "method": "One cell of this glass, which learned potentials quenched from the melt and DFT then relaxed. One cell's values scatter about the glass's. Springs kept the hot anions from pairing. So fast a quench leaves more disorder than a real glass has, and the composition may really crystallise or unmix. VASP then calculated the cells in r²SCAN+rVV10 at one k-point, without spin. A cell counts as relaxed if no force is over 0.15 eV/Å. A learned potential proposes how the ions follow a strain or a field, and directions in which it slides are pinned. That can leave one cell's modulus a fifth too high. The moduli are Voigt's averages, an upper bound. Neighbours are counted within 1.32 times the cation's usual distance to its three nearest anions, and their means are over the cations. The mean bond length averages each kind of bond's median. The formation energy is from the elements' crystals and molecules, whose runs had their own cutoff and k-meshes, with no correction. The electrons' responses are plain r²SCAN's. ε∞ is from our DFT code, by perturbation theory on a 3×3×3 mesh, with the cells as VASP had relaxed them. The ions' part of κ is VASP's, with Born charges from a finite field at one k-point. The spectrum is VASP's, of independent electrons on a 3×3×3 mesh, with the empty bands raised by HSE06's shift. Tauc's line is fitted where α is 30,000 to 200,000 per cm, and no gap is given where it ends well below the cells' lowest transitions. The index is at 633 nm, from our DFT code's ε∞, with that spectrum's dispersion.", "check_against_measurements": {"summary": "Against measurements on dense films and bulk glasses of oxides and oxynitrides, this method's mean error, and its root-mean-square error in a change, were: density 1% low and 5% (45 cases); Young's modulus 18% low and 21% (29 cases); index 1% high and 3% (34 cases); dielectric constant κ 3% low and 37% (76 cases); Tauc gap 13% low and 23% (31 cases, and 1 with no value). Over amorphous materials of all sorts, they were 1% high and 2% for 50 bond lengths, and 1% high and 13% for 53 coordination numbers. No formation energy or thermal conductivity was compared. Those cases had ε∞ from VASP's finite field at one k-point, so the index and κ with our DFT code's ε∞ haven't been compared with measurements.", "properties": {"density": {"bar": "met", "least_change_taken_as_resolved": "12%"}, "Young's modulus": {"bar": "missed, with an error in a change of 21% (23% among films), against a bar of 11% and 64% for predicting no change", "least_change_taken_as_resolved": "26%"}, "refractive index": {"bar": "missed, with an error in a change of 4.1% among films, against a bar of 3.5% and 19% for predicting no change", "least_change_taken_as_resolved": "7%"}, "dielectric constant κ": {"bar": "missed, with an error in a change of 37% (45% among films), against a bar of 15% and 90% for predicting no change", "least_change_taken_as_resolved": "57%"}, "mean bond length": {"bar": "missed, with an error in a change of 2.7% among films, against a bar of 2% and 22% for predicting no change", "least_change_taken_as_resolved": "4%"}, "mean coordination number": {"bar": "missed, with an error in a change of 13% (15% among films), against a bar of 10% and 69% for predicting no change", "least_change_taken_as_resolved": "17%"}}}, "atoms_in_the_cell": {"Ga": 12, "O": 64, "Si": 4, "Sn": 19}, "density_g_per_cm3": 5.726, "youngs_modulus_gpa": 111.674, "mean_coordination": 5.314, "mean_bond_length_angstrom": 1.974, "formation_energy_ev_per_atom": -1.952, "static_dielectric_constant": 13.084, "refractive_index": 1.996, "tauc_gap_ev": 2.901, "bulk_modulus_gpa": 116.629, "shear_modulus_gpa": 41.657, "electronic_dielectric_constant": 3.837, "hse06_gap_between_levels_at_gamma_ev": 2.496, "failures": [], "structure_from_the_learned_potential": {"cubic_cell_side_angstrom": 10.727, "positions_angstrom": {"Ga": [[5.691, 4.023, 6.64], [6.505, 10.472, 5.389], [4.943, 2.012, 4.511], [2.252, 6.249, 2.209], [7.901, 7.353, 9.826], [8.945, 8.173, 5.205], [0.542, 10.221, 0.092], [4.884, 9.083, 8.94], [8.503, 5.244, 6.193], [10.538, 3.696, 1.992], [4.459, 8.781, 3.266], [3.178, 4.695, 4.771]], "O": [[0.265, 8.871, 1.599], [1.196, 7.158, 3.308], [9.626, 4.577, 4.884], [3.149, 8.88, 4.68], [1.758, 0.819, 6.268], [10.195, 0.5, 1.216], [5.634, 3.169, 8.324], [4.815, 0.454, 5.673], [7.694, 4.093, 9.413], [7.77, 0.101, 2.086], [7.451, 3.679, 6.103], [5.874, 8.766, 4.505], [6.822, 1.438, 4.533], [0.278, 5.434, 1.795], [0.219, 8.664, 9.901], [3.722, 7.838, 9.548], [4.914, 10.571, 10.297], [9.749, 0.933, 4.14], [3.261, 4.834, 2.873], [4.878, 8.642, 7.048], [4.48, 10.499, 2.502], [5.741, 5.704, 7.401], [10.044, 10.23, 7.703], [10.491, 9.13, 4.729], [2.114, 5.948, 5.758], [6.396, 1.999, 0.902], [5.211, 4.431, 0.709], [4.908, 5.885, 4.728], [7.688, 6.776, 5.676], [9.494, 6.128, 10.091], [8.829, 3.035, 2.727], [1.054, 2.444, 2.518], [9.619, 3.192, 0.426], [6.335, 6.552, 10.181], [1.727, 8.792, 6.85], [9.557, 2.426, 8.51], [7.815, 9.398, 6.121], [1.593, 3.593, 7.59], [1.145, 0.771, 9.35], [7.024, 6.304, 2.592], [3.665, 10.459, 8.249], [1.95, 6.737, 0.399], [3.215, 1.77, 3.95], [6.737, 8.996, 9.274], [1.361, 10.709, 3.418], [1.606, 3.658, 4.83], [4.377, 3.441, 5.595], [3.858, 2.097, 1.083], [5.456, 3.389, 2.989], [10.385, 7.153, 6.184], [9.772, 5.011, 7.54], [1.03, 4.163, 10.019], [8.509, 7.839, 0.852], [10.357, 2.4, 6.007], [7.931, 0.779, 9.975], [3.291, 2.721, 9.329], [1.37, 6.664, 8.561], [8.517, 8.424, 3.33], [2.316, 10.593, 0.618], [3.355, 5.225, 9.26], [7.208, 0.823, 7.316], [6.195, 8.638, 1.762], [4.007, 7.23, 2.35], [8.827, 7.999, 8.325]], "Si": [[7.524, 7.8, 2.175], [5.191, 2.953, 1.431], [2.603, 6.733, 9.6], [2.269, 3.913, 9.038]], "Sn": [[5.188, 5.588, 2.677], [1.061, 1.726, 4.52], [10.116, 10.038, 2.968], [10.588, 7.136, 0.717], [0.13, 8.153, 7.969], [1.379, 7.841, 5.077], [6.046, 10.55, 1.164], [8.615, 2.547, 4.671], [8.089, 9.921, 8.121], [5.701, 4.918, 9.439], [0.274, 1.294, 7.625], [8.537, 1.658, 1.1], [7.489, 2.242, 8.653], [3.269, 10.068, 6.341], [9.816, 4.26, 9.459], [2.691, 0.935, 2.257], [0.547, 4.647, 6.186], [3.182, 0.856, 9.806], [5.74, 7.265, 5.931]]}}, "structure_relaxed_by_dft": {"cubic_cell_side_angstrom": 10.703, "positions_angstrom": {"Ga": [[5.657, 3.995, 6.642], [6.502, 10.444, 5.372], [4.937, 2.005, 4.489], [2.232, 6.219, 2.193], [7.894, 7.332, 9.8], [8.932, 8.126, 5.191], [0.543, 10.2, 0.09], [4.883, 9.071, 8.924], [8.449, 5.205, 6.204], [10.497, 3.692, 1.998], [4.465, 8.766, 3.243], [3.17, 4.679, 4.756]], "O": [[0.29, 8.847, 1.61], [1.184, 7.118, 3.318], [9.582, 4.563, 4.882], [3.163, 8.872, 4.666], [1.766, 0.834, 6.257], [10.167, 0.494, 1.215], [5.604, 3.147, 8.33], [4.808, 0.455, 5.652], [7.67, 4.091, 9.398], [7.749, 0.099, 2.095], [7.424, 3.623, 6.133], [5.88, 8.74, 4.488], [6.82, 1.432, 4.517], [0.257, 5.431, 1.798], [0.201, 8.642, 9.879], [3.714, 7.828, 9.529], [4.917, 10.56, 10.263], [9.722, 0.926, 4.114], [3.256, 4.805, 2.855], [4.88, 8.633, 7.033], [4.487, 10.504, 2.504], [5.734, 5.69, 7.388], [10.034, 10.206, 7.694], [10.477, 9.107, 4.746], [2.17, 5.972, 5.754], [6.384, 2.0, 0.881], [5.192, 4.428, 0.713], [4.917, 5.859, 4.706], [7.666, 6.75, 5.666], [9.471, 6.117, 10.071], [8.785, 3.03, 2.726], [1.049, 2.441, 2.51], [9.593, 3.181, 0.423], [6.309, 6.553, 10.162], [1.728, 8.789, 6.844], [9.529, 2.419, 8.491], [7.815, 9.368, 6.11], [1.559, 3.626, 7.558], [1.144, 0.776, 9.334], [7.014, 6.279, 2.586], [3.648, 10.444, 8.235], [1.938, 6.718, 0.384], [3.195, 1.786, 3.941], [6.741, 8.975, 9.267], [1.36, 10.682, 3.425], [1.564, 3.69, 4.823], [4.343, 3.419, 5.593], [3.835, 2.093, 1.061], [5.442, 3.359, 2.985], [10.406, 7.08, 6.154], [9.733, 5.005, 7.54], [1.03, 4.155, 10.006], [8.495, 7.838, 0.852], [10.31, 2.366, 5.993], [7.922, 0.766, 9.945], [3.275, 2.712, 9.271], [1.365, 6.638, 8.524], [8.507, 8.399, 3.327], [2.323, 10.559, 0.62], [3.355, 5.213, 9.236], [7.188, 0.813, 7.291], [6.172, 8.612, 1.761], [3.988, 7.213, 2.332], [8.814, 7.961, 8.271]], "Si": [[7.51, 7.778, 2.174], [5.174, 2.942, 1.421], [2.599, 6.716, 9.568], [2.257, 3.912, 9.004]], "Sn": [[5.174, 5.577, 2.655], [1.062, 1.743, 4.515], [10.101, 10.005, 2.971], [10.56, 7.126, 0.718], [0.136, 8.135, 7.946], [1.406, 7.844, 5.059], [6.043, 10.521, 1.154], [8.601, 2.53, 4.672], [8.083, 9.9, 8.103], [5.684, 4.913, 9.424], [0.276, 1.299, 7.607], [8.515, 1.653, 1.102], [7.469, 2.238, 8.626], [3.264, 10.067, 6.328], [9.795, 4.251, 9.442], [2.675, 0.935, 2.256], [0.544, 4.748, 6.171], [3.179, 0.863, 9.795], [5.722, 7.246, 5.917]]}}, "run_times": ["r²SCAN response to a field in our DFT code, 4 runs (99 to 104 atoms): 28 to 38 s each on one H100."]}